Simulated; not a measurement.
{"formula": "(NH4)2Zn5(HPO3)6·4H2O", "space_group": "P-1", "property": "band gap", "method": {"name": "HSE06, without phonons or spin–orbit coupling, but for the values that name the coupling", "program": "dft"}, "notes": ["Coordinates of k are in the reciprocal axes of the conventional cell."], "structure": {"cell": {"a": 7.159, "b": 9.654, "c": 10.064, "alpha": 63.96, "beta": 85.22, "gamma": 70.63}, "sites": [["N", "2i", 0.2607, 0.9716, 0.6485], ["H", "2i", 0.061, 0.2356, 0.7685], ["H", "2i", 0.1878, 0.7318, -0.0342], ["H", "2i", 0.1599, 0.9587, 0.728], ["H", "2i", 0.2451, 0.6982, 0.1238], ["H", "2i", 0.2235, 0.0943, 0.5762], ["H", "2i", 0.1997, 0.2085, 0.8915], ["H", "2i", 0.2512, 0.9096, 0.589], ["H", "2i", 0.4327, 0.8255, 0.2678], ["H", "2i", 0.4029, 0.9337, 0.6937], ["H", "2i", 0.4508, 0.477, 0.9084], ["H", "2i", 0.4457, 0.3396, 0.4384], ["Zn", "1a", 0, 0, 0], ["Zn", "2i", 0.1536, 0.6392, 0.5224], ["Zn", "2i", 0.1607, 0.2922, 0.1615], ["P", "2i", 0.2683, 0.9349, 0.2968], ["P", "2i", 0.256, 0.4163, 0.3651], ["P", "2i", 0.2733, 0.4901, 0.8487], ["O", "2i", 0.0993, 1.0014, 0.1808], ["O", "2i", 0.1264, 0.656, 0.8319], ["O", "2i", 0.1325, 0.3109, 0.462], ["O", "2i", 0.1811, 0.591, 0.3517], ["O", "2i", 0.1588, 0.1484, 0.8479], ["O", "2i", 0.2111, 0.8417, 0.4541], ["O", "2i", 0.2272, 0.7803, 0.0215], ["O", "2i", 0.209, 0.3453, 0.9554], ["O", "2i", 0.2717, 0.4241, 0.2105], ["O", "2i", 0.3137, 0.482, 0.7005], ["O", "2i", 0.3336, 0.0732, 0.292]], "relaxed_in": "r²SCAN+rVV10", "starting_structure": "a measured one from the Crystallography Open Database"}, "values": {"band_gap_eV": 7.22, "gap_type": "direct", "valence_top_at": "zone-boundary point k = (0.5, 0, 0)", "conduction_bottom_at": "zone-boundary point k = (0.5, 0, 0)", "least_direct_gap_eV": 7.22, "band_gap_with_spin_orbit_eV": 7.22}, "ground_state": {"method": "r²SCAN+rVV10", "program": "dft", "energy_above_hull_meV_per_atom": 14, "band_gap_eV": 5.85, "magnetic_order": "none"}, "notes_on_the_results": {"notes": ["The conduction bands are as low at a point near k = (−0.33, 0.03, 0.03), to within 0.01 eV.", "Spin–orbit coupling doesn't change the gap in r²SCAN on this structure, and so is taken not to change HSE06's."], "on_the_method": {"known_error": "In our tests on 19 crystals other than halides to which it gave over 6 eV, HSE06 missed the measured gap, mostly an edge of absorption, by 0.65 eV on average, and was usually too narrow."}}, "run_times": {"this_property": ["HSE06 single point with band energies (57 atoms, 12 k-points, bands at 7 k-points): 46 s on 16 vCPUs (AMD EPYC).", "r²SCAN single point, 2 runs (57 atoms): 11 s (24 k-points) and 22 s (80 k-points) on 16 vCPUs (AMD EPYC).", "r²SCAN single point with band energies, 2 runs (57 atoms, 24 k-points): 19 s (bands at 29 k-points) and 44 s (bands at 93 k-points) on 16 vCPUs (AMD EPYC).", "r²SCAN+SOC single point with band energies (57 atoms, 24 k-points, with a search for the band edges over many further k-points): 41 s on 16 vCPUs (AMD EPYC).", "Together these used 49 vCPU-minutes.", "Of these, the runs added for a study of the band edges with spin–orbit coupling (methods run: r²SCAN, r²SCAN+SOC) used 37 vCPU-minutes.", "A calculation may also rest on runs that weren't added for it."]}}